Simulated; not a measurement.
{"material": "amorphous Si₀.₈Ga₀.₂O₁.₉ on GaP", "family": "amorphous insulators on silicon, germanium and other cubic channels", "design": {"channel": "GaP", "host": "Si", "guest": "Ga", "share": 0.2, "nitrogen": 0}, "what": "one periodic stack of amorphous Si₀.₈Ga₀.₂O₁.₉ and GaP(001), with two interfaces", "formula": "Ga58O107P40Si40", "method": "A stack is periodic, with two abrupt interfaces on GaP(001), and has no native oxide, interlayer, hydrogen or fixed charge. Both of the channel's faces end in Ga. The insulator has just enough extra anions to take the electrons of the faces' cut bonds. The insulator was melted and quenched between the faces by the learned potential PET-MAD, with every mass set to 25 u, under restraints that keep the channel whole, its back bonds free of anions, the anions apart and the film unpolarised. Then r²SCAN relaxed it for up to about eight steps at one k-point, with the channel's inner planes held, and lined up the two sides by the potentials at their atoms. The insulator's edges are medians over 6 cells of the glass alone, which PET-MAD quenched and r²SCAN relaxed. They are from PBE0 with 1/ε∞ of exact exchange, in one snapshot of PET-MAD's zero-point and 300 K vibrations. The channel's edges are HSE06's at r²SCAN's lattice, with the valence edge raised as spin–orbit coupling raises r²SCAN's. The code is our DFT code, but for the channel's lattice and spin–orbit shift and the glass's ε∞, which are VASP's.", "check_against_measurements": {"summary": "This method failed its check, against internal photoemission from one group on 12 channels and photoemission from seven groups on silicon. Between channels, a change in the insulator's conduction edge over the channel's valence edge was 0.68 eV off (root mean square), where 0.5 was allowed and predicting no change gives 0.70. A change of insulator was 0.69 eV off for electrons, against 0.64, and 0.87 for holes, against 0.92. Without silica, both were about twice as far off as predicting no change. Against internal photoemission, the conduction edges of insulators other than silica lay 0.5 eV too low on silicon, on average, and 0.5 eV too high on germanium. Barriers for holes were 0.7 eV too high on average, and Al₂O₃'s and HfO₂'s on silicon 0.9 to 2.3 eV too high. Nine of the alloy channels weren't compared, SiGe among them. The channel's gap, which the barrier for electrons subtracts, is unchecked, as are the density, the permittivity and the bonds.", "properties": {}}, "caveats": ["The potential feels no long-range field, and it sets where the ions near the interface end up, and so the interface's dipole. Melting eight pairs again in r²SCAN moved their mean barriers by up to 0.7 eV, and the standard errors leave that out.", "A stack has a gap if r²SCAN gives it over 0.3 eV at its one k-point. The others are averaged in, and the mean is unsound if they are the majority.", "By our own rule, a cell is partly crystallised if its cations' strongest Bragg peak is over half a perfect crystal's. Glassy ones have 0.15 to 0.4 of it, and some lie between.", "The hybrid's gaps of these glasses can miss those of real films by about 2 eV either way. Silica's is 9.9 eV against a measured 8.9 (Afanas'ev and Stesmans, 2000)."], "this_stack": {"electron_barrier_ev": 2.026, "hole_barrier_ev": 3.957, "r2scan_gap_at_one_k_point_ev": 0.133}, "mean_of_all_stacks": {"electron_barrier_ev": 2.387, "hole_barrier_ev": 3.596, "percent_with_a_gap": 80.0}, "partly_crystallised": false, "strongest_bragg_peak_of_the_cations": 0.193, "mean_atom_of_the_channel_faces": {"bonds_to_insulator_anions": 2.0, "bonds_to_insulator_cations": 0.188, "bonds_along_the_face": 0.0, "share_with_under_four_bonds": 0.062}, "largest_force_left_ev_angstrom": 0.206, "quench_ps": 13.8, "structure_from_learned_potential": {"lattice_angstrom": [[10.9, 0.0, 0.0], [0.0, 10.9, 0.0], [0.0, 0.0, 36.164]], "sites_fractional": [["Ga", 0.9719, 0.9763, 0.3677], ["Ga", 0.2552, 0.2173, 0.3794], ["Ga", 0.0047, 0.4609, 0.386], ["Ga", 0.2748, 0.7642, 0.3801], ["Ga", 0.5052, 0.9743, 0.3693], ["Ga", 0.7852, 0.2601, 0.3802], ["Ga", 0.5253, 0.5182, 0.3817], ["Ga", 0.7593, 0.7225, 0.3848], ["P", 0.1401, 0.3663, 0.3427], ["P", 0.375, 0.1097, 0.3371], ["P", 0.1302, 0.8702, 0.3397], ["P", 0.3767, 0.6234, 0.3416], ["P", 0.6273, 0.3676, 0.3443], ["P", 0.8784, 0.132, 0.3349], ["P", 0.6389, 0.8584, 0.3363], ["P", 0.8933, 0.6156, 0.3448], ["Ga", 0.0096, 0.256, 0.3015], ["Ga", 0.2446, 0.997, 0.2998], ["Ga", 0.998, 0.7434, 0.3031], ["Ga", 0.2498, 0.5018, 0.3039], ["Ga", 0.5023, 0.2514, 0.3035], ["Ga", 0.7468, 0.0001, 0.301], ["Ga", 0.4991, 0.7478, 0.302], ["Ga", 0.7528, 0.4999, 0.3062], ["P", 0.125, 0.125, 0.2637], ["P", 0.375, 0.375, 0.2637], ["P", 0.125, 0.625, 0.2637], ["P", 0.375, 0.875, 0.2637], ["P", 0.625, 0.125, 0.2637], ["P", 0.875, 0.375, 0.2637], ["P", 0.625, 0.625, 0.2637], ["P", 0.875, 0.875, 0.2637], ["Ga", 0.0, 0.0, 0.2261], ["Ga", 0.25, 0.25, 0.2261], ["Ga", 0.0, 0.5, 0.2261], ["Ga", 0.25, 0.75, 0.2261], ["Ga", 0.5, 0.0, 0.2261], ["Ga", 0.75, 0.25, 0.2261], ["Ga", 0.5, 0.5, 0.2261], ["Ga", 0.75, 0.75, 0.2261], ["P", 0.125, 0.375, 0.1884], ["P", 0.375, 0.125, 0.1884], ["P", 0.125, 0.875, 0.1884], ["P", 0.375, 0.625, 0.1884], ["P", 0.625, 0.375, 0.1884], ["P", 0.875, 0.125, 0.1884], ["P", 0.625, 0.875, 0.1884], ["P", 0.875, 0.625, 0.1884], ["Ga", 0.0, 0.25, 0.1507], ["Ga", 0.25, 0.0, 0.1507], ["Ga", 0.0, 0.75, 0.1507], ["Ga", 0.25, 0.5, 0.1507], ["Ga", 0.5, 0.25, 0.1507], ["Ga", 0.75, 0.0, 0.1507], ["Ga", 0.5, 0.75, 0.1507], ["Ga", 0.75, 0.5, 0.1507], ["P", 0.125, 0.125, 0.113], ["P", 0.375, 0.375, 0.113], ["P", 0.125, 0.625, 0.113], ["P", 0.375, 0.875, 0.113], ["P", 0.625, 0.125, 0.113], ["P", 0.875, 0.375, 0.113], ["P", 0.625, 0.625, 0.113], ["P", 0.875, 0.875, 0.113], ["Ga", 0.0052, 0.9969, 0.0768], ["Ga", 0.2569, 0.2543, 0.0727], ["Ga", 0.0064, 0.4926, 0.0737], ["Ga", 0.2572, 0.7426, 0.077], ["Ga", 0.5079, 0.9971, 0.0759], ["Ga", 0.7584, 0.2451, 0.0738], ["Ga", 0.5027, 0.4948, 0.0731], ["Ga", 0.7465, 0.7494, 0.0784], ["P", 0.1356, 0.3767, 0.0327], ["P", 0.3974, 0.1294, 0.0384], ["P", 0.1367, 0.8733, 0.0425], ["P", 0.3729, 0.6201, 0.0363], ["P", 0.6384, 0.3708, 0.0328], ["P", 0.8924, 0.1201, 0.0371], ["P", 0.6364, 0.872, 0.0391], ["P", 0.8696, 0.627, 0.0433], ["Ga", 0.053, 0.2068, 0.9991], ["Ga", 0.2651, 0.9983, 0.0067], ["Ga", 0.9992, 0.7556, 0.0098], ["Ga", 0.2059, 0.556, 0.9938], ["Ga", 0.547, 0.2132, 0.9963], ["Ga", 0.7833, 0.9772, 0.0016], ["Ga", 0.4894, 0.7643, 0.0045], ["Ga", 0.7733, 0.5049, 0.9998], ["O", 0.954, 0.0164, 0.5757], ["O", 0.0528, 0.8164, 0.6062], ["Si", 0.0881, 0.0824, 0.4416], ["O", 0.2557, 0.2628, 0.8231], ["O", 0.7089, 0.1097, 0.901], ["Si", 0.2032, 0.6143, 0.8515], ["Si", 0.0148, 0.1527, 0.5826], ["Ga", 0.6751, 0.9183, 0.723], ["O", 0.3294, 0.6708, 0.835], ["O", 0.0982, 0.0804, 0.7038], ["O", 0.0082, 0.374, 0.4868], ["Si", 0.8937, 0.375, 0.8559], ["Si", 0.0864, 0.1809, 0.7368], ["Ga", 0.6525, 0.2538, 0.5048], ["Si", 0.0923, 0.6776, 0.515], ["O", 0.1491, 0.5636, 0.494], ["O", 0.8638, 0.5061, 0.8722], ["Si", 0.8738, 0.7972, 0.7639], ["O", 0.1542, 0.8536, 0.7893], ["O", 0.4495, 0.0152, 0.461], ["Si", 0.1882, 0.9661, 0.6941], ["O", 0.6925, 0.2829, 0.6368], ["Si", 0.1195, 0.7099, 0.7835], ["O", 0.168, 0.1016, 0.9838], ["O", 0.6423, 0.2775, 0.7703], ["O", 0.49, 0.608, 0.7837], ["Si", 0.8191, 0.3274, 0.6142], ["Ga", 0.1019, 0.4155, 0.6919], ["O", 0.6781, 0.5584, 0.6555], ["O", 0.2246, 0.4701, 0.8571], ["Ga", 0.5181, 0.7779, 0.6784], ["O", 0.533, 0.2186, 0.9466], ["O", 0.75, 0.0944, 0.6743], ["O", 0.0305, 0.1387, 0.4784], ["O", 0.8855, 0.6888, 0.6529], ["O", 0.7385, 0.5956, 0.5537], ["Si", 0.1263, 0.443, 0.4683], ["Si", 0.5576, 0.5519, 0.6295], ["Si", 0.6881, 0.2314, 0.6795], ["O", 0.7551, 0.7264, 0.7774], ["O", 0.2742, 0.9419, 0.7303], ["Si", 0.9596, 0.8509, 0.9354], ["O", 0.8146, 0.9208, 0.3867], ["Si", 0.3703, 0.6851, 0.7919], ["O", 0.1711, 0.7023, 0.5521], ["O", 0.5687, 0.0822, 0.4033], ["Si", 0.3592, 0.6471, 0.6446], ["O", 0.6066, 0.0395, 0.7478], ["Si", 0.2786, 0.9201, 0.7746], ["O", 0.8408, 0.8581, 0.721], ["Si", 0.2981, 0.1873, 0.7864], ["O", 0.6139, 0.4071, 0.5214], ["Si", 0.7198, 0.8079, 0.4632], ["O", 0.8588, 0.9218, 0.6365], ["Si", 0.6743, 0.464, 0.5574], ["O", 0.5375, 0.7628, 0.9562], ["O", 0.4343, 0.2015, 0.7696], ["O", 0.9034, 0.7284, 0.919], ["O", 0.3847, 0.8998, 0.9842], ["O", 0.5721, 0.8047, 0.457], ["O", 0.2789, 0.9961, 0.6603], ["O", 0.1024, 0.4827, 0.4262], ["Si", 0.1647, 0.3367, 0.8508], ["O", 0.4073, 0.8696, 0.4027], ["O", 0.7865, 0.1543, 0.4198], ["O", 0.1723, 0.7562, 0.4192], ["O", 0.2457, 0.6703, 0.6183], ["O", 0.8131, 0.2269, 0.5001], ["O", 0.3751, 0.2195, 0.4194], ["O", 0.7863, 0.5069, 0.9526], ["Si", 0.612, 0.0984, 0.9333], ["Si", 0.9286, 0.0565, 0.7995], ["O", 0.3938, 0.8306, 0.7835], ["Si", 0.9586, 0.2441, 0.502], ["O", 0.2889, 0.0446, 0.7978], ["O", 0.6332, 0.9022, 0.6685], ["O", 0.9515, 0.6558, 0.5271], ["Si", 0.9289, 0.8873, 0.5949], ["O", 0.7775, 0.3142, 0.703], ["Ga", 0.3918, 0.363, 0.4495], ["O", 0.9006, 0.8652, 0.9801], ["O", 0.5172, 0.9858, 0.9246], ["O", 0.6647, 0.031, 0.6052], ["O", 0.8773, 0.4473, 0.6344], ["O", 0.9306, 0.98, 0.9175], ["O", 0.8487, 0.3902, 0.7679], ["Si", 0.7901, 0.4347, 0.7291], ["O", 0.0255, 0.3577, 0.8344], ["O", 0.5372, 0.2412, 0.4659], ["O", 0.1893, 0.9799, 0.4509], ["O", 0.0374, 0.4602, 0.9256], ["O", 0.5883, 0.7717, 0.7237], ["O", 0.149, 0.1399, 0.5998], ["O", 0.9099, 0.2745, 0.8915], ["Si", 0.8188, 0.0132, 0.4232], ["O", 0.4531, 0.4866, 0.4255], ["O", 0.5962, 0.15, 0.5438], ["O", 0.1674, 0.6797, 0.8898], ["O", 0.1469, 0.2736, 0.8919], ["Ga", 0.8684, 0.0963, 0.887], ["O", 0.0191, 0.298, 0.7199], ["O", 0.4232, 0.5098, 0.647], ["O", 0.4293, 0.1003, 0.5997], ["O", 0.92, 0.2201, 0.6123], ["O", 0.0388, 0.1073, 0.7736], ["Si", 0.218, 0.7403, 0.9272], ["O", 0.3609, 0.7261, 0.682], ["Si", 0.5583, 0.0991, 0.5819], ["O", 0.5737, 0.4868, 0.5907], ["O", 0.9749, 0.0034, 0.4222], ["O", 0.6727, 0.0752, 0.976], ["Si", 0.1885, 0.7749, 0.59], ["O", 0.8158, 0.1402, 0.7849], ["O", 0.561, 0.2186, 0.7026], ["Si", 0.4886, 0.134, 0.4368], ["Si", 0.4454, 0.8713, 0.448], ["Ga", 0.942, 0.8173, 0.6787], ["Ga", 0.9016, 0.5617, 0.9189], ["O", 0.1292, 0.1715, 0.4089], ["Si", 0.7749, 0.2807, 0.7894], ["Si", 0.4461, 0.8702, 0.9418], ["O", 0.8982, 0.9139, 0.7897], ["O", 0.8744, 0.5259, 0.7033], ["Si", 0.559, 0.1812, 0.7474], ["O", 0.2499, 0.3605, 0.4738], ["O", 0.2189, 0.2293, 0.751], ["Si", 0.8301, 0.5569, 0.6612], ["O", 0.107, 0.826, 0.9445], ["O", 0.8654, 0.3879, 0.3991], ["O", 0.2742, 0.6397, 0.9555], ["O", 0.2754, 0.8913, 0.5868], ["O", 0.6085, 0.657, 0.3865], ["O", 0.6635, 0.5057, 0.7342], ["O", 0.5068, 0.7001, 0.6288], ["Si", 0.0315, 0.3155, 0.9186], ["O", 0.9926, 0.2414, 0.9545], ["O", 0.7811, 0.3183, 0.8324], ["O", 0.0915, 0.6434, 0.8226], ["O", 0.9429, 0.0716, 0.843], ["O", 0.7593, 0.9532, 0.4594], ["O", 0.7959, 0.7271, 0.4348], ["O", 0.7464, 0.7734, 0.5059], ["O", 0.8338, 0.8055, 0.5723], ["O", 0.052, 0.6122, 0.9914], ["O", 0.0076, 0.2275, 0.5446], ["Si", 0.1947, 0.8317, 0.4568], ["Ga", 0.6248, 0.6438, 0.7581], ["Si", 0.7245, 0.989, 0.644], ["O", 0.2452, 0.6462, 0.7676], ["Si", 0.8192, 0.7072, 0.5383], ["O", 0.9943, 0.7106, 0.7586], ["O", 0.7728, 0.3648, 0.5736], ["O", 0.0974, 0.8491, 0.6867], ["Ga", 0.2726, 0.0362, 0.6118], ["O", 0.3355, 0.8054, 0.4702], ["O", 0.3324, 0.831, 0.9162], ["O", 0.098, 0.7984, 0.489]]}, "structure_after_r2scan": {"lattice_angstrom": [[10.9, 0.0, 0.0], [0.0, 10.9, 0.0], [0.0, 0.0, 36.164]], "sites_fractional": [["Ga", 0.967, 0.9763, 0.366], ["Ga", 0.2401, 0.2292, 0.3791], ["Ga", 0.9972, 0.4612, 0.3845], ["Ga", 0.258, 0.7744, 0.3794], ["Ga", 0.4848, 0.9919, 0.3692], ["Ga", 0.7748, 0.2591, 0.3795], ["Ga", 0.5245, 0.5421, 0.3788], ["Ga", 0.7747, 0.7205, 0.3883], ["P", 0.1316, 0.3696, 0.3409], ["P", 0.3622, 0.1233, 0.3357], ["P", 0.1247, 0.8741, 0.3378], ["P", 0.3641, 0.6288, 0.3422], ["P", 0.623, 0.375, 0.3448], ["P", 0.8715, 0.1317, 0.3346], ["P", 0.6115, 0.8721, 0.3348], ["P", 0.8941, 0.6159, 0.3443], ["Ga", 0.0057, 0.2531, 0.3007], ["Ga", 0.2444, 0.9979, 0.299], ["Ga", 0.998, 0.7432, 0.302], ["Ga", 0.248, 0.5002, 0.3028], ["Ga", 0.5024, 0.2554, 0.3032], ["Ga", 0.7471, 0.9979, 0.3005], ["Ga", 0.4904, 0.7409, 0.3012], ["Ga", 0.7511, 0.4995, 0.3058], ["P", 0.125, 0.125, 0.2637], ["P", 0.375, 0.375, 0.2637], ["P", 0.125, 0.625, 0.2637], ["P", 0.375, 0.875, 0.2637], ["P", 0.625, 0.125, 0.2637], ["P", 0.875, 0.375, 0.2637], ["P", 0.625, 0.625, 0.2637], ["P", 0.875, 0.875, 0.2637], ["Ga", 0.0, 0.0, 0.2261], ["Ga", 0.25, 0.25, 0.2261], ["Ga", 0.0, 0.5, 0.2261], ["Ga", 0.25, 0.75, 0.2261], ["Ga", 0.5, 0.0, 0.2261], ["Ga", 0.75, 0.25, 0.2261], ["Ga", 0.5, 0.5, 0.2261], ["Ga", 0.75, 0.75, 0.2261], ["P", 0.125, 0.375, 0.1884], ["P", 0.375, 0.125, 0.1884], ["P", 0.125, 0.875, 0.1884], ["P", 0.375, 0.625, 0.1884], ["P", 0.625, 0.375, 0.1884], ["P", 0.875, 0.125, 0.1884], ["P", 0.625, 0.875, 0.1884], ["P", 0.875, 0.625, 0.1884], ["Ga", 0.0, 0.25, 0.1507], ["Ga", 0.25, 0.0, 0.1507], ["Ga", 0.0, 0.75, 0.1507], ["Ga", 0.25, 0.5, 0.1507], ["Ga", 0.5, 0.25, 0.1507], ["Ga", 0.75, 0.0, 0.1507], ["Ga", 0.5, 0.75, 0.1507], ["Ga", 0.75, 0.5, 0.1507], ["P", 0.125, 0.125, 0.113], ["P", 0.375, 0.375, 0.113], ["P", 0.125, 0.625, 0.113], ["P", 0.375, 0.875, 0.113], ["P", 0.625, 0.125, 0.113], ["P", 0.875, 0.375, 0.113], ["P", 0.625, 0.625, 0.113], ["P", 0.875, 0.875, 0.113], ["Ga", 0.0006, 0.0001, 0.0762], ["Ga", 0.2535, 0.2557, 0.0731], ["Ga", 0.0037, 0.4948, 0.0733], ["Ga", 0.2531, 0.7462, 0.0762], ["Ga", 0.5038, 0.9997, 0.0756], ["Ga", 0.756, 0.2469, 0.0736], ["Ga", 0.5006, 0.4963, 0.0729], ["Ga", 0.7453, 0.751, 0.0778], ["P", 0.1322, 0.3767, 0.0324], ["P", 0.3913, 0.1319, 0.0381], ["P", 0.1301, 0.8764, 0.0413], ["P", 0.37, 0.6225, 0.0356], ["P", 0.6343, 0.3719, 0.0329], ["P", 0.8864, 0.1225, 0.036], ["P", 0.629, 0.8718, 0.0386], ["P", 0.8701, 0.6313, 0.0419], ["Ga", 0.045, 0.2114, 0.9972], ["Ga", 0.2545, 0.0067, 0.006], ["Ga", 0.9972, 0.7617, 0.0051], ["Ga", 0.2034, 0.5564, 0.995], ["Ga", 0.5387, 0.2174, 0.9961], ["Ga", 0.7698, 0.9816, 0.0015], ["Ga", 0.4814, 0.7686, 0.0028], ["Ga", 0.764, 0.5103, 0.0003], ["O", 0.9049, 0.0352, 0.5743], ["O", 0.0036, 0.8347, 0.6045], ["Si", 0.0682, 0.0924, 0.4403], ["O", 0.208, 0.2748, 0.8197], ["O", 0.687, 0.1068, 0.9004], ["Si", 0.1596, 0.6283, 0.8506], ["Si", 0.9705, 0.1694, 0.581], ["Ga", 0.6247, 0.9254, 0.7229], ["O", 0.281, 0.6866, 0.8316], ["O", 0.0534, 0.1053, 0.6978], ["O", 0.9999, 0.3793, 0.4831], ["Si", 0.8495, 0.381, 0.856], ["Si", 0.042, 0.1943, 0.7339], ["Ga", 0.6273, 0.2769, 0.5049], ["Si", 0.0531, 0.696, 0.5123], ["O", 0.1126, 0.5829, 0.4915], ["O", 0.8138, 0.5122, 0.8712], ["Si", 0.8183, 0.8112, 0.7626], ["O", 0.0988, 0.8674, 0.7861], ["O", 0.4311, 0.0344, 0.4587], ["Si", 0.1385, 0.9852, 0.6905], ["O", 0.6473, 0.2991, 0.6369], ["Si", 0.062, 0.7234, 0.784], ["O", 0.1561, 0.1039, 0.9805], ["O", 0.5977, 0.2892, 0.7699], ["O", 0.4282, 0.6147, 0.7774], ["Si", 0.7724, 0.3426, 0.6139], ["Ga", 0.0607, 0.4483, 0.7013], ["O", 0.6286, 0.5767, 0.6531], ["O", 0.1802, 0.4832, 0.8524], ["Ga", 0.4585, 0.8061, 0.6757], ["O", 0.517, 0.2236, 0.9465], ["O", 0.7079, 0.1109, 0.6728], ["O", 0.9974, 0.146, 0.4753], ["O", 0.837, 0.7043, 0.6506], ["O", 0.7135, 0.6046, 0.5553], ["Si", 0.1137, 0.459, 0.4666], ["Si", 0.5078, 0.5729, 0.6276], ["Si", 0.6445, 0.2463, 0.6795], ["O", 0.6912, 0.75, 0.7737], ["O", 0.2192, 0.9601, 0.7275], ["Si", 0.9384, 0.8569, 0.934], ["O", 0.8088, 0.9018, 0.3859], ["Si", 0.3127, 0.6948, 0.7879], ["O", 0.1195, 0.7144, 0.5515], ["O", 0.5479, 0.1047, 0.4013], ["Si", 0.3075, 0.6627, 0.6432], ["O", 0.5632, 0.0511, 0.7469], ["Si", 0.2239, 0.9325, 0.7714], ["O", 0.79, 0.8682, 0.7186], ["Si", 0.2523, 0.1977, 0.784], ["O", 0.5787, 0.43, 0.5192], ["Si", 0.6932, 0.8063, 0.4624], ["O", 0.8068, 0.936, 0.6344], ["Si", 0.6326, 0.4819, 0.557], ["O", 0.5197, 0.7667, 0.9536], ["O", 0.3897, 0.2117, 0.7684], ["O", 0.8776, 0.7396, 0.9155], ["O", 0.37, 0.9013, 0.9841], ["O", 0.5523, 0.8214, 0.4488], ["O", 0.2353, 0.0071, 0.6574], ["O", 0.0966, 0.4921, 0.4235], ["Si", 0.1204, 0.3492, 0.8482], ["O", 0.3844, 0.8877, 0.4007], ["O", 0.7728, 0.1405, 0.4158], ["O", 0.1554, 0.7716, 0.4189], ["O", 0.1935, 0.6834, 0.6169], ["O", 0.7863, 0.2553, 0.4946], ["O", 0.3573, 0.2444, 0.4181], ["O", 0.7566, 0.5231, 0.953], ["Si", 0.5911, 0.1005, 0.9333], ["Si", 0.8862, 0.0706, 0.796], ["O", 0.3371, 0.8387, 0.7779], ["Si", 0.9329, 0.258, 0.4987], ["O", 0.2409, 0.055, 0.7951], ["O", 0.5803, 0.9235, 0.6666], ["O", 0.9078, 0.6835, 0.5198], ["Si", 0.8804, 0.9062, 0.5935], ["O", 0.7336, 0.3294, 0.703], ["Ga", 0.3876, 0.3911, 0.4481], ["O", 0.8831, 0.8702, 0.9783], ["O", 0.4924, 0.9921, 0.9244], ["O", 0.618, 0.051, 0.6037], ["O", 0.8285, 0.4649, 0.6329], ["O", 0.9218, 0.9863, 0.9144], ["O", 0.7959, 0.4146, 0.7677], ["Si", 0.7387, 0.4527, 0.7282], ["O", 0.9794, 0.3673, 0.833], ["O", 0.5191, 0.2622, 0.4639], ["O", 0.1743, 0.9966, 0.451], ["O", 0.9992, 0.4734, 0.9206], ["O", 0.5328, 0.7843, 0.7197], ["O", 0.1043, 0.1529, 0.5979], ["O", 0.8746, 0.2808, 0.8914], ["Si", 0.8108, 0.0027, 0.4215], ["O", 0.4651, 0.5081, 0.4243], ["O", 0.5625, 0.1696, 0.5414], ["O", 0.1392, 0.6878, 0.8903], ["O", 0.1109, 0.2858, 0.8892], ["Ga", 0.8451, 0.0998, 0.8859], ["O", 0.9737, 0.3167, 0.7213], ["O", 0.3741, 0.5268, 0.6445], ["O", 0.3828, 0.1137, 0.5936], ["O", 0.8769, 0.2394, 0.61], ["O", 0.9981, 0.1084, 0.7685], ["Si", 0.1971, 0.7416, 0.9277], ["O", 0.3056, 0.7436, 0.6802], ["Si", 0.5155, 0.1171, 0.5785], ["O", 0.5266, 0.5129, 0.5878], ["O", 0.9656, 0.0004, 0.4199], ["O", 0.6561, 0.0768, 0.9755], ["Si", 0.1383, 0.7893, 0.5891], ["O", 0.7818, 0.1619, 0.7801], ["O", 0.5173, 0.2306, 0.702], ["Si", 0.4689, 0.1559, 0.4353], ["Si", 0.4243, 0.8912, 0.4457], ["Ga", 0.8905, 0.8327, 0.6767], ["Ga", 0.8621, 0.5734, 0.9163], ["O", 0.1104, 0.1799, 0.4073], ["Si", 0.7313, 0.2972, 0.7884], ["Si", 0.4248, 0.8739, 0.9412], ["O", 0.8432, 0.9305, 0.7869], ["O", 0.8218, 0.5444, 0.7021], ["Si", 0.5153, 0.1926, 0.747], ["O", 0.2471, 0.395, 0.4732], ["O", 0.1765, 0.2384, 0.7477], ["Si", 0.7796, 0.5736, 0.6597], ["O", 0.0828, 0.822, 0.9464], ["O", 0.8628, 0.3815, 0.3985], ["O", 0.2575, 0.6396, 0.9542], ["O", 0.2274, 0.9035, 0.5844], ["O", 0.6224, 0.6797, 0.3724], ["O", 0.6095, 0.5196, 0.7311], ["O", 0.4529, 0.7197, 0.6271], ["Si", 0.9986, 0.3279, 0.9172], ["O", 0.9743, 0.2565, 0.9545], ["O", 0.7385, 0.3234, 0.8319], ["O", 0.0413, 0.6645, 0.8245], ["O", 0.9044, 0.0852, 0.8393], ["O", 0.7546, 0.9432, 0.4581], ["O", 0.7699, 0.71, 0.4385], ["O", 0.6886, 0.7751, 0.5057], ["O", 0.79, 0.8247, 0.569], ["O", 0.047, 0.6091, 0.9924], ["O", 0.9704, 0.2402, 0.542], ["Si", 0.1772, 0.8477, 0.4564], ["Ga", 0.5659, 0.6569, 0.7546], ["Si", 0.6752, 0.0074, 0.6428], ["O", 0.1826, 0.6553, 0.7663], ["Si", 0.7779, 0.7211, 0.537], ["O", 0.935, 0.7194, 0.7599], ["O", 0.7203, 0.3739, 0.5733], ["O", 0.0447, 0.8712, 0.683], ["Ga", 0.229, 0.0498, 0.609], ["O", 0.3193, 0.8226, 0.4691], ["O", 0.3075, 0.8364, 0.9165], ["O", 0.0762, 0.8174, 0.4874]]}, "definitions": "The barrier for holes is the channel's valence edge less the insulator's, and that for electrons is the insulator's conduction edge less the channel's. By our own rule, the glass's valence edge passes over one filled level for every 20 anions, which in oxides usually puts it 0.2 to 0.7 eV under the highest, and with nitrogen can put it further. Its conduction edge passes over up to as many empty levels that are spread over fewer than ten atoms.", "run_times": ["r²SCAN and HSE06 on the channel's crystal in our DFT code (8 atoms): 15 s on 16 vCPUs (AMD EPYC).", "melt, quench and vibrations of the glass with PET-MAD, 6 runs (116 atoms): 928 to 2,333 s each on 4 vCPUs (AMD EPYC, Intel Xeon).", "r²SCAN relaxation of the glass in our DFT code, 6 runs (116 atoms): 116 to 770 s each on 16 vCPUs (AMD EPYC, Intel Xeon).", "levels of the glass in our DFT code, once with HSE06 and twice with dielectric-dependent PBE0, 6 runs (116 atoms): 387 to 1,150 s each on 16 vCPUs (AMD EPYC, Intel Xeon).", "melt and quench of the insulator on the channel with PET-MAD, 10 runs (245 atoms): 624 to 1,297 s each on 16 vCPUs (AMD EPYC, Intel Xeon).", "r²SCAN relaxation of the stack in our DFT code, 10 runs (245 atoms): 139 to 278 s each on 16 vCPUs (AMD EPYC)."]}